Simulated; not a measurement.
{"formula": "HfGeS3", "space_group": "Pnma", "property": "lattice thermal conductivity", "of": {"temperature_K": 600}, "method": {"name": "the phonons' Boltzmann equation with three-phonon, four-phonon and isotope scattering, and wave-like tunnelling between branches, on forces from r²SCAN+rVV10", "program": "The DFT code, phono3py 4.13 and FourPhonon 1.3, with our own scripts for the force constants", "known_error": "In our test of r²SCAN+rVV10 near 300 K on 14 crystals of layers or chains, and none of molecules, it was typically a factor of 1.4 from the measured value, and mostly too high."}, "notes": ["The crystal is taken as perfectly ordered, and any mixing of its elements on one kind of site, as in a solid solution, would usually lower the conductivity, and greatly if their masses differ widely.", "The conductivity is a mean over directions, for the perfect lattice as it is at 0 K, whether or not that survives to this temperature.", "The force constants were fitted to the forces in 70 randomly displaced supercells, with Born charges found by perturbation theory with r²SCAN.", "The strongest bonds set the cubic forces' share, which says little of a loosely held atom.", "The carriers' medians are weighted by the heat that each mode carries, and that of the free path needn't be the product of the other two. These medians follow whichever modes still carry the heat, so more scattering can raise them.", "Branches are counted from the lowest at each wavevector.", "The phonons' mesh has 375 wavevectors, and a listed mode's share of the heat is that of all its equivalent wavevectors together. The modes nearest Γ also stand for the longer waves that the mesh misses, so their shares, and those of the lowest frequencies, depend on the mesh. The four-phonon rates are sampled at random, so the lifetime and share of a mode that is scattered mostly that way can be far off.", "Tunnelling between branches is in the conductivity, and is left out of the shares of the heat and of the medians.", "Wavevectors q are in the reciprocal axes of the conventional cell.", "The values leave out spin–orbit coupling.", "The remaining notes are on the crystal's structure and ground state.", "The gap in r²SCAN+rVV10 is typically 20 to 30% too narrow, by our tests."], "caution": "Some of these results are doubtful; see the notes after them.", "values": {"conductivity_W_per_m_K": 1.8, "conductivity_by_axis_W_per_m_K": {"a": null, "b": 4.2, "c": null}, "isotopically_pure_conductivity_W_per_m_K": 1.8, "conductivity_in_100_nm_grains_W_per_m_K": 1.5, "frequency_below_which_heat_is_carried_in_100_nm_grains_cm-1": {"50%": 63, "90%": 118}, "percent_of_heat_by_the_lowest_three_branches_in_100_nm_grains": 31, "lattice_thermal_diffusivity_mm2_per_s": 1.0, "isochoric_heat_capacity_MJ_per_m3_K": 1.76, "heat_carriers": {"median_free_path_nm": 9.5, "median_speed_km_per_s": 1.8, "median_lifetime_ps": 4.4, "percent_of_heat_capacity_that_carries_half_the_heat": 3.0}, "frequency_below_which_heat_is_carried_cm-1": {"50%": 56, "90%": 116}, "percent_of_heat_by_frequency_cm-1": {"0 to 20": 15, "20 to 40": 24, "40 to 60": 13, "60 to 80": 12, "80 to 100": 14, "100 to 120": 14, "120 to 140": 3, "over 140": 4}, "percent_of_heat_by_branch": {"1": 16, "2": 13, "3": 9, "4": 5, "5": 5, "6": 4, "7 to 60": 49}, "modes_that_carry_the_most_heat": [{"branch": 3, "at": "q = (0, 1/15, 0)", "equivalent_wavevectors": 2, "frequency_cm-1": 29, "speed_km_per_s": 4.5, "lifetime_ps": 18, "percent_of_heat": 2.4}, {"branch": 4, "at": "q = (0, 1/15, 1/5)", "equivalent_wavevectors": 4, "frequency_cm-1": 31, "speed_km_per_s": 3.9, "lifetime_ps": 10, "percent_of_heat": 1.6}, {"branch": 1, "at": "q = (0, 1/15, 0)", "equivalent_wavevectors": 2, "frequency_cm-1": 11, "speed_km_per_s": 1.8, "lifetime_ps": 64, "percent_of_heat": 1.4}, {"branch": 1, "at": "q = (0, 0, 1/5)", "equivalent_wavevectors": 2, "frequency_cm-1": 8, "speed_km_per_s": 1.6, "lifetime_ps": 110, "percent_of_heat": 1.3}, {"branch": 5, "at": "q = (0, 1/15, 2/5)", "equivalent_wavevectors": 4, "frequency_cm-1": 35, "speed_km_per_s": 3.5, "lifetime_ps": 12, "percent_of_heat": 1.2}, {"branch": 1, "at": "q = (1/5, 1/15, 1/5)", "equivalent_wavevectors": 8, "frequency_cm-1": 16, "speed_km_per_s": 1.7, "lifetime_ps": 20, "percent_of_heat": 1.1}, {"branch": 2, "at": "q = (1/5, 0, 1/5)", "equivalent_wavevectors": 4, "frequency_cm-1": 18, "speed_km_per_s": 2.0, "lifetime_ps": 23, "percent_of_heat": 1.1}, {"branch": 2, "at": "q = (0, 1/15, 1/5)", "equivalent_wavevectors": 4, "frequency_cm-1": 16, "speed_km_per_s": 2.1, "lifetime_ps": 24, "percent_of_heat": 1.1}], "heat_capacity_weighted_anharmonic_linewidth_percent_of_frequency": 5.6, "cubic_forces_at_classical_thermal_displacements_percent_of_harmonic": 24, "four_phonon_percent_of_heat_carrying_phonons_scattering": 16, "tunnelling_percent_of_conductivity": 11}, "structure": {"cell": {"a": 9.286, "b": 3.609, "c": 13.719}, "sites": [["Hf", "4c", 0.1568, 0.25, 0.05], ["Ge", "4c", 0.0659, 0.25, 0.659], ["S", "4c", 0.0151, 0.25, 0.8905], ["S", "4c", 0.171, 0.25, 0.4938], ["S", "4c", 0.2779, 0.25, 0.2139]], "relaxed_in": "r²SCAN+rVV10", "starting_structure": "a calculated one from the Alexandria database"}, "ground_state": {"method": "r²SCAN+rVV10", "program": "dft", "energy_above_hull_meV_per_atom": 5, "magnetic_order": "none"}, "notes_on_the_results": {"notes": ["The lowest value by direction isn't settled, since much of it is tunnelling between modes, which this method overestimates across weakly bound layers or chains. So only the highest counts as a value. The middle principal value, 0.58, may be too high, since 26% of it is tunnelling between modes, which this method overestimates across weakly bound chains or molecules.", "The conductivity would be 24% higher without four-phonon scattering, and 8% lower in the relaxation-time approximation.", "Our own correction for the longest sound waves, which phono3py's mesh samples poorly, gives 7% of the conductivity.", "The grains' walls are taken to scatter every phonon. The conductivity in grains includes 0.19 W/(m K) of tunnelling, which was calculated again with the walls' scattering added to the modes' widths.", "Tunnelling isn't calculated again for the mean values without four-phonon scattering and with one isotope of each element, but is held at 0.19 W/(m K).", "By the fitted force constants, the lowest optical mode at Γ is 28 cm⁻¹, with 54% of its kinetic energy on Hf, 25% on S and 21% on Ge; and the lowest mode of the waves that double the cell, at q = (0, 0, 1/2), is 19 cm⁻¹, moving the atoms mostly along b, with 54% of its kinetic energy on Hf, 26% on S and 20% on Ge. Under 40 cm⁻¹ the fit can be off by tens of cm⁻¹, and can hide a weak instability. A mode can be low because its atoms are heavy, so these shares needn't show which atom is held most loosely.", "At 600 K its phonons are strongly damped. Heat then also shifts their frequencies, which is left out, and can change the value by a third or more.", "A separate calculation of its harmonic spectrum, by frozen waves, found no imaginary mode at its own wavevectors."]}, "run_times": {"this_property": ["Drawing of randomly displaced supercells: 2 s on 4 vCPUs (Intel Xeon).", "r²SCAN+rVV10 single point, 74 runs: from 13 s (60 atoms, 5 k-points) to 81 s (100 atoms, 12 k-points) on 16 vCPUs, summing to 40 min.", "r²SCAN DFPT permittivity and Born charges with their ground state (20 atoms, 60 k-points, further k-points of its own for the field's response): 2.4 min on 16 vCPUs (AMD EPYC).", "phono3py and FourPhonon, phonon Boltzmann transport with three-phonon scattering and randomly sampled four-phonon processes, after a fit of force constants to given forces (20 atoms, 375 three-phonon q-points): 4.9 min on 16 vCPUs (AMD EPYC).", "Together these used 13 vCPU-hours."]}}